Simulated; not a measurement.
{"formula": "CuInS2", "space_group": "I-42d", "property": "the band gap in LAK, TASK, mTASK or HLE17, semilocal stand-ins for a hybrid", "method": {"name": "a meta-GGA made for gaps, starting from the crystal as relaxed in r²SCAN", "program": "VASP 6.6.1", "settings": {"functional": "LAK"}, "run_in": "LAK", "in_general": "Each meta-GGA is self-consistent on the ground state's structure and magnetic order, without spin–orbit coupling. In our tests against measured gaps, mean errors for s–p semiconductors and wide-gap insulators were: TASK +0.1 and −0.5 eV, mTASK +0.4 and +0.5, LAK −0.2 and −2.4, HLE17 −0.3 and −1.7, and r²SCAN −0.6 and −2.5. All were low for oxides with empty d shells, and TASK averaged −0.7 in oxides and fluorides. VASP gives the levels, and our own scripts find the band edges. Any check in GPAW calls Libxc through a wrapper of our own for LAK and HLE17, and makes some of its PAW files afresh."}, "values": {"band_gap_in_LAK_in_eV": 0.63, "excess_of_the_least_direct_gap_over_the_band_gap_in_LAK_in_eV": 0}, "structure": {"cell": {"a": 5.521, "c": 11.132}, "sites": [["Cu", "4a", 0, 0, 0], ["In", "4b", 0, 0, 0.5], ["S", "8d", 0.2217, 0.25, 0.125]], "relaxed_in": "r²SCAN", "starting_structure": "a measured one from the Crystallography Open Database"}, "notes_on_the_results": {"notes": ["Band gap in LAK, by VASP, on the structure that r²SCAN gave: 0.63 eV, direct, at Γ.", "Band gap in r²SCAN itself, by our DFT code in the ground state: 0.36 eV, direct, at Γ."]}, "run_times": {"this_calculation": ["VASP, LAK ground state and band-edge search (8 atoms, 147 k-points): 4.0 min on 16 vCPUs (Intel Xeon)."]}}